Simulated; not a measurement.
{"material": "A free film of antipolar orthorhombic (Pbca) ZrO2 with (100) faces, 6 layers of cations thick, at its crystal's own lattice, with 1 × (O replaced by NH) on each face of the cell", "series": ["A free film of antipolar orthorhombic (Pbca) ZrO2 with (100) faces, 6 layers of cations thick, at its crystal's own lattice, with both faces ended alike. What changes is the ending.", "A free film of ZrO2 with faces that come from the fluorite cube's {100}, 6 layers of cations thick, at its crystal's own lattice, with 1 × (O replaced by NH) on each face of the cell. What changes is the phase and its face.", "A free film of a compound in the phase antipolar orthorhombic (Pbca) with (100) faces, 6 layers of cations thick, at its crystal's own lattice, with 1 × (O replaced by NH) on each face of the cell. What changes is the compound.", "A free film of antipolar orthorhombic (Pbca) ZrO2 with (100) faces, 6 layers of cations thick, at its crystal's own lattice, with n × (O replaced by NH) on each face of the cell. What changes is the number n."], "method": "Plane-wave PAW DFT in VASP 6.6.1, with static nuclei and a 600 eV cutoff, on a neutral periodic film of Zr12O22N2H2 with 14 Å of vacuum and a dipole correction. It was cut from the crystal's r²SCAN+rVV10 structure (indexed on a cell of 10.068, 5.263 and 5.085 Å at 90.0°, 90.0° and 90.0°), with a face of 5.085 × 5.263 Å at 90.0°. Energies are on a 2×2 k-mesh that is shifted off Γ. Levels are on a 2×2 one with Γ, which can miss a band's edge, and so are HSE06's energies, as differences from r²SCAN+rVV10's. One-shot HSE06 is HSE06's energy and levels on r²SCAN+rVV10's orbitals, without self-consistency. There is no vibrational energy, substrate or electrode. The learned potential PET-MAD, with an electrostatic term of ours, relaxed 429 arrangements of a face on 1 cut of the crystal, with the inside held, and then 48 whole films. It also relaxed 1 start made from the forms that like films take at another thickness or strain, in a smaller cell or in a like compound. With steps from PET-MAD, r²SCAN+rVV10 relaxed 3 structures, and this is the lowest that keeps the phase. The others ended +0.09 and +0.09 eV from it. No larger cell was searched, and no other phase unless this film or a like one fell into it. Every atom was free, with no symmetry. The other functionals' values are single points on that structure and on its crystal's. By our own marks, a film keeps its phase if at most a twentieth of its middle layers' bonds break, as few are new, and as vectors they lie within 0.35 Å of the crystal's on average. A bond that moves by over 1.2 Å counts as broken.", "known_errors": ["We have no measured energy for this sort of ending.", "The crystals' ionisation energies in HSE06, one-shot or self-consistent, against 9 from photoemission on oxides and GaN: 7% off on average (our mark is 10%), and 3 are too large in size; the changes between them are 71% off (mark 50%), and 24 of 27 go the right way. This missed our marks.", "A search with twice the effort, from another seed, found a lower form, by over 0.02 J/m², in 3 of 34 films with an ending or moved ions that keep their phase. The largest gain was 0.09 J/m², or 8% of their mean surface energy.", "The records give the forms so found, but a film with no such start may have missed as much.", "With hydrogen on the faces, the levels depend on which of several nearly tied arrangements is lowest. In 33 of our first 94 watered films with several forms, those within 0.1 eV of each other differed by over 0.5 eV in the vacuum's step, and by up to 1.9 eV, or 30% of an ionisation energy.", "In PBEsol, Quantum ESPRESSO's energies for each area differ from VASP's by 1.1% on average, in 82 of our bare films.", "On average over the 319 of our bare ZrO2 films that had both, one-shot HSE06 differs from self-consistent HSE06 by 0.2% in the energy for each area, +0.05 eV (+0.6%) in the ionisation energy and +0.12 eV (+2.4%) in the gap."], "doubts": ["Some of these results are doubtful; see the notes after them."], "thickness_at_the_crystal's_density_nm": 1.51, "r²SCAN+rVV10_phase": "Of the 40 bonds that its middle has as cut, it has broken 0, and it has made 0 new. As vectors they lie 0.09 Å from the crystal's. The coordination there is 6.8. So it keeps its phase.", "energies": {"about": "The film's energy over that of its crystal and the gases, for the area of its two faces, so it's their mean. The cell takes up 2 NH3 and gives off 2 H2O, as free molecules at 0 K.", "surface_energy_J_per_m2": {"r²SCAN+rVV10": 2.872, "r²SCAN": 2.623, "PBEsol": 2.525, "LDA": 2.828, "one-shot HSE06": 2.471, "HSE06": 2.472, "spread_as_percent_of_the_main_value": 14}, "the_compound's_usual_phase": "monoclinic (P2₁/c)", "the_film's_energy_over_that_phase's_crystal_and_the_gases_meV_per_cation": {"r²SCAN+rVV10": 820.7, "r²SCAN": 770.0, "PBEsol": 744.1, "LDA": 813.7, "one-shot HSE06": 742.5, "HSE06": 743.4}, "its_own_crystal's_part_of_that_meV_per_cation": {"r²SCAN+rVV10": 21.0, "r²SCAN": 39.8, "PBEsol": 41.0, "LDA": 26.4, "one-shot HSE06": 54.5, "HSE06": 55.1}, "coverage": "3.74 × (O replaced by NH) per nm²", "energy_of_the_change_from_the_bare_film_eV": {"for": "each (O replaced by NH)", "r²SCAN+rVV10": 1.26, "r²SCAN": 1.244, "PBEsol": 1.336, "LDA": 1.468, "one-shot HSE06": 1.196, "HSE06": 1.204, "methods_agree_on_the_sign": "yes"}}, "r²SCAN+rVV10_stress": {"about": "The film's stress beyond its crystal's, as the mean of its two faces. It's positive where a face would shrink, and x is along the cell's first axis.", "surface_stress_N_per_m": {"xx": 2.68, "yy": 3.67, "xy": 3.77}}, "levels_eV": {"the_top's_vacuum_over_the_bottom's": {"r²SCAN+rVV10": 0.0, "r²SCAN": 0.0, "PBEsol": 0.0, "LDA": 0.0, "HSE06": 0.0}, "about_the_edges": "Against the vacuum beside each face. The film's own edges are its last filled and first empty levels, wherever in the film they lie. The crystal's edges are those of the bulk, placed by the mean potential at the middle layers' cations, so they leave out surface states and confinement.", "the_film's_own_edges": {"r²SCAN+rVV10": {"top": {"ionisation_energy": 5.72, "electron_affinity": 2.82}, "bottom": {"ionisation_energy": 5.73, "electron_affinity": 2.82}, "gap": 2.9}, "one-shot HSE06": {"top": {"ionisation_energy": 6.27, "electron_affinity": 2.4}, "bottom": {"ionisation_energy": 6.28, "electron_affinity": 2.4}, "gap": 3.88}, "HSE06": {"top": {"ionisation_energy": 6.24, "electron_affinity": 2.46}, "bottom": {"ionisation_energy": 6.25, "electron_affinity": 2.46}, "gap": 3.78}}, "the_crystal's_edges": {"r²SCAN+rVV10": {"top": {"ionisation_energy": 6.93, "electron_affinity": 2.58}, "bottom": {"ionisation_energy": 6.93, "electron_affinity": 2.58}, "gap": 4.35}, "one-shot HSE06": {"top": {"ionisation_energy": 7.69, "electron_affinity": 2.11}, "bottom": {"ionisation_energy": 7.69, "electron_affinity": 2.12}, "gap": 5.57}, "HSE06": {"top": {"ionisation_energy": 7.68, "electron_affinity": 2.19}, "bottom": {"ionisation_energy": 7.68, "electron_affinity": 2.2}, "gap": 5.48}}, "change_in_the_crystal's_ionisation_energy_from_the_bare_film_as_the_faces'_mean": {"r²SCAN+rVV10": -0.84, "one-shot HSE06": -0.83, "HSE06": -0.85, "methods_agree_on_the_sign": "yes"}}, "r²SCAN+rVV10_structure": {"about": "Coordinations are Hoppe's effective ones, with their weighted bond lengths. An anion's charge is Bader's, with its hydrogens'. A face's anions are those down to 1.2 Å under its outer layer of cations.", "space_group_within_0.05_A": "P-1", "its_cut_leaves_two_like_faces": true, "the_crystal": {"coordination": 6.8, "bond_A": 2.151, "bader_charge_e": 2.68, "anions": ["8 O on 3 cations at 2.12 Å, -1.33 e", "8 O on 4 cations at 2.19 Å, -1.35 e"]}, "layers_of_cations_from_the_top": {"coordination": [5.0, 6.0, 6.8, 6.8, 6.0, 5.0], "bond_A": [2.11, 2.124, 2.149, 2.149, 2.124, 2.11], "bader_charge_e": [2.57, 2.67, 2.68, 2.68, 2.67, 2.57]}, "spacings_between_them_A": [2.534, 2.705, 2.334, 2.705, 2.534], "their_changes_from_the_crystal's_percent": [9.0, -0.2, 0.4, -0.2, 9.0], "each_face's_anions_and_any_foreign_ones_inside": {"top": ["1 NH on 2 cations at 2.16 Å, -1.17 e", "1 O on 2 cations at 2.04 Å, -1.28 e", "1 O on 3 cations at 2.12 Å, -1.34 e", "1 O on 4 cations at 2.20 Å, -1.36 e"], "bottom": ["1 NH on 2 cations at 2.16 Å, -1.17 e", "1 O on 2 cations at 2.04 Å, -1.28 e", "1 O on 3 cations at 2.12 Å, -1.34 e", "1 O on 4 cations at 2.20 Å, -1.36 e"]}, "cell_A": [[5.085, 0.0, 0.0], [0.0, 5.263, 0.0], [0.0, 0.0, 31.1]], "fractional_positions": {"H": "0.5169 0.8083 0.7754; 0.4852 0.1933 0.2246", "N": "0.5101 0.8037 0.7426; 0.4921 0.1976 0.2574", "O": "0.0149 0.2920 0.7347; 0.9981 0.7627 0.6752; 0.5142 0.3196 0.6751; 0.5109 0.8255 0.6606; 0.9919 0.2592 0.6499; 0.3711 0.6128 0.5942; 0.8868 0.8584 0.5927; 0.3884 0.1301 0.5702; 0.8720 0.3721 0.5678; 0.0032 0.7631 0.5071; 0.5035 0.7416 0.5068; 0.4985 0.2598 0.4931; 0.9988 0.2383 0.4928; 0.1301 0.6292 0.4322; 0.6137 0.8713 0.4298; 0.1152 0.1428 0.4073; 0.6310 0.3885 0.4058; 0.0103 0.7419 0.3500; 0.4913 0.1757 0.3394; 0.4880 0.6817 0.3249; 0.0041 0.2384 0.3247; 0.9873 0.7092 0.2653", "Zr": "0.2635 0.5458 0.7083; 0.7599 0.0494 0.7037; 0.7388 0.5426 0.6256; 0.2263 0.9851 0.6234; 0.2463 0.4714 0.5377; 0.7494 0.0375 0.5373; 0.2526 0.9639 0.4627; 0.7557 0.5299 0.4623; 0.7758 0.0158 0.3765; 0.2634 0.4586 0.3744; 0.2424 0.9518 0.2963; 0.7388 0.4554 0.2918"}}, "notes_on_the_results": {"doubts": ["The bare film that its change counts from is only metastable, 0.33 J/m² over one that has left the phase, in r²SCAN+rVV10."]}, "run_times": ["a crystal's r²SCAN+rVV10 relaxation in VASP, with steps from PET-MAD, 2 runs (12 to 24 atoms): 274 to 554 s each on 16 vCPUs (AMD EPYC).", "a search of the faces with the learned potential PET-MAD, 5 runs (36 to 38 atoms): 120 to 404 s each on 16 vCPUs (AMD EPYC, Intel Xeon).", "a film's r²SCAN+rVV10 relaxation in VASP, with steps from PET-MAD, 7 runs (36 to 38 atoms): 351 to 1,278 s each on 16 vCPUs (AMD EPYC, Intel Xeon).", "relaxations with the learned potential PET-MAD, 8 runs (36 to 38 atoms): 20 to 71 s each on 8 vCPUs (AMD EPYC, Intel Xeon).", "a film's single points in VASP, in r²SCAN+rVV10, r²SCAN, PBEsol and the LDA, with Bader's charges by critic2, 2 runs (36 to 38 atoms): 702 to 1,172 s each on 16 vCPUs (AMD EPYC).", "a film's one-shot HSE06 single point in VASP, after one in r²SCAN+rVV10, 2 runs (36 to 38 atoms): 485 to 514 s each on 16 vCPUs (AMD EPYC).", "a film's HSE06 single point in VASP, after one in r²SCAN+rVV10, 2 runs (36 to 38 atoms): 2,006 to 2,507 s each on 32 vCPUs (Intel Xeon).", "a crystal's single points in VASP, in r²SCAN+rVV10, r²SCAN, PBEsol and the LDA, with Bader's charges by critic2 (24 atoms): 333 s on 8 vCPUs (AMD EPYC).", "a crystal's one-shot HSE06 single point in VASP, after one in r²SCAN+rVV10, 2 runs (24 atoms): 216 to 330 s each on 16 vCPUs (AMD EPYC).", "a crystal's HSE06 single point in VASP, after one in r²SCAN+rVV10, 3 runs (12 to 24 atoms): 1,148 to 4,087 s each on 32 vCPUs (AMD EPYC).", "a crystal's single points in VASP, in r²SCAN+rVV10, r²SCAN, PBEsol and the LDA, with Bader's charges by critic2, 2 runs (12 to 24 atoms): 179 to 523 s each on 16 vCPUs (AMD EPYC).", "a crystal's one-shot HSE06 single point in VASP, after one in r²SCAN+rVV10 (12 atoms): 197 s on 8 vCPUs (AMD EPYC).", "a molecule's r²SCAN+rVV10 relaxation in VASP, and its single points in the other functionals, 2 runs (3 to 4 atoms): 344 to 457 s each on 16 vCPUs (AMD EPYC, Intel Xeon)."]}